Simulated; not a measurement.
{"formula": "CrF4", "space_group": "I4_1md", "property": "electric field gradients and quadrupole couplings", "method": {"name": "r²SCAN+U (U = 1 eV on Cr)", "program": "dft", "known_error": "In our tests on 74 crystals, none a known magnet or with a U, 83 quadrupole couplings lay typically 10% from the measured ones, but small ones can be far off, and in four salts with nearly degenerate d orbitals Fe's Mössbauer splittings were mostly 1.6 to 3 times too large."}, "notes": ["The gradients are for atoms at rest. Vzz is the tensor's principal value of largest size. A coupling is the size of eQVzz/h, for the isotope's tabulated quadrupole moment Q (Stone, IAEA, INDC(NDS)-0833, 2021). A site's number counts its element's sites in the structure's order.", "The gradients are those of the magnetic state, whose order, uneven filling of the orbitals or slight distortion can give a site a gradient or an asymmetry that the structure's symmetry forbids. Where it makes a site's atoms differ, the largest is given. An NQR line leaves out the hyperfine field of that order, which would split it.", "The remaining notes are on the crystal's structure and ground state.", "In our tests on five chlorides and bromides, the gap in r²SCAN with a U was up to 1.5 eV too narrow. We have tested no fluoride, whose gap may be several eV too narrow.", "r²SCAN+U can choose the wrong magnetic order, or give one to a crystal that really has none."], "caution": "Some of these results are doubtful; see the notes after them.", "structure": {"cell": {"a": 6.328, "c": 5.967}, "sites": [["Cr", "4a", 0, 0, 0], ["F", "8b", 0, 0.1975, 0.2465], ["F", "8b", 0, 0.2071, 0.8168]], "relaxed_in": "r²SCAN+U (U = 1 eV on Cr)", "starting_structure": "a calculated one from the Open Quantum Materials Database"}, "values": {"sites": {"Cr": {"Vzz_1e21_V_per_m2": -6.68, "asymmetry": 0.6, "Vzz_axis": "at right angles to c", "isotope": "53Cr", "quadrupole_coupling_size_MHz": 24.2, "highest_NQR_line_MHz": 12.8}, "F1": {"Vzz_1e21_V_per_m2": 13.3, "asymmetry": 0.43}, "F2": {"Vzz_1e21_V_per_m2": -11.1, "asymmetry": 0.88}}}, "ground_state": {"method": "r²SCAN+U", "program": "dft", "energy_above_hull_meV_per_atom": 12, "magnetic_order": "antiferromagnetic"}, "notes_on_the_results": {"notes": ["By Löwdin's projections, Cr's d orbitals hold 3.93 electrons, and dxy + dx²−y² − (dxz + dyz)/2 − dz² is −0.46, with z along the axis of Vzz. These counts move charge from anions to cations, so they compare only between sites with like neighbours, and to about 0.03 electron. A positive imbalance makes Vzz more positive, but uneven p orbitals, which aren't counted, often outweigh it.", "Where the asymmetry is near 1, Vzz's sign and axis say little.", "The remaining notes are on the crystal's structure and ground state.", "The crystal's relaxation began in space group Fdd2 with 10 atoms in the primitive cell, and ended within 0.03 Å of the higher symmetry of space group I4_1md.", "The crystal lies 12 meV per atom above another structure of this formula, a measured one (COD 1535142) in space group C2/c.", "The electrons with a U may settle in several states, and this is the lowest that a search found in this cell."]}, "run_times": {"this_property": ["r²SCAN+U single point with electric field gradients (10 atoms, 7×7×7 k-mesh, spin-polarised): 16 s on 16 vCPUs (AMD EPYC).", "r²SCAN+U single point (10 atoms, 7×7×7 k-mesh, spin-polarised): 27 s on 16 vCPUs (Intel Xeon).", "Together these used 11 vCPU-minutes."]}}